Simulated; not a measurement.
{"property": "hyperfine couplings of a paramagnetic defect, as ESR and ENDOR would see them", "host": "wurtzite GaN", "formula": "GaN", "defect": "As on a site of N next to As on a site of N", "symbol": "As_N–As_N", "charge": 1, "spin_S": "1/2", "method": "Every coupling is calculated by DFT, and not measured, in the plane-wave PAW program VASP 6.6.1 (a patched build), with the tensors as in Szász, Hornos, Marsman and Gali (Phys. Rev. B 88, 075202). Each is under its method's name: the screened hybrid HSE06; DD-PBE0, an unscreened hybrid with a share of 1/ε∞ = 0.184 of exact exchange (with ε∞ from r²SCAN in our DFT code); the meta-GGA r²SCAN; or the GGA PBEsol. With less exact exchange a trapped carrier tends to spread further. The cell has 156 sites, on r²SCAN's lattice from our DFT code, with the Γ point alone, a cutoff of 405 eV and the PAW files As_GW, Ga_d_GW and N. The starting structure and the spin came from an earlier search over sites, shapes and spins, in r²SCAN and HSE06 in our DFT code. HSE06 relaxed it at that spin, aiming at forces under 0.05 eV/Å. Each method was then made self-consistent at that one structure and spin, from HSE06's orbitals. To show the one k-point's error, which is probably smaller in the hybrids, PBEsol was also run on a 2×2×2 Monkhorst–Pack mesh. The contact term includes VASP's perturbative term for the core's polarisation at N, which VASP finds with a GGA's potential in every method. It leaves out the frozen core's polarisation at As and Ga. The calculation is scalar-relativistic, with no spin–orbit coupling, and so has no g shift and no orbital term. It has no vibrations either. Nuclear spins, moments and abundances are from EasySpin's table, after Stone (IAEA INDC(NDS)-0658 and 0650).", "lab_check": "For nuclei other than transition-metal guests' own, the method passed its check against 73 measured couplings of 45 centres: HSE06's median error in a coupling's size was 7%, with 65 within 30%. DD-PBE0's was 7%, r²SCAN's 10% and PBEsol's 19%. HSE06's median error in 16 measured quadrupole couplings' sizes was 8%, and 58 of 71 centres had the point group of their source's model. Signs weren't checked, and many of the measured values were read from abstracts or from others' tables. Another 8 measured centres have no finished calculation.", "known_error": "In tests in HSE06 on a few centres, the largest coupling of the atom with the most spin changed by up to 7% in a cell twice as large (5 centres, in SiC, AlN, Si₃N₄ and HfO₂), by up to 3% with a higher cutoff and finer grids (9 centres), and by under 1% when relaxed further (10). In the first two of those tests, weaker couplings changed by up to 11% and 6%. All of those were at the Γ point. For five more centres in smaller cells of InGaZnO₄, In₂O₃ and ZnO, three of them at a mean-value point, the higher cutoff and finer grids changed none by over 4%. In narrower gaps the spin reaches further, and the errors are larger: for Se⁺ in Si, in PBEsol, 512 sites on a mesh changed the nearest Si's coupling by about 20%, and a weaker one by over a factor of two. Each PAW file was tested on a few small radicals or free ions, against all-electron X2C in PySCF in the same functional, with the coupling's operator by our own code. Each isotope below has VASP's error in a for the worst test with s-like spin, and for the worst with pure p or d spin, whose a comes from polarisation alone, where there was such a test. Those errors are percentages of the all-electron HSE06 value, and a positive one lies on the side away from zero. With p or d spin, much of r²SCAN's and PBEsol's difference from HSE06 in a is this error in the core's treatment, so b and the atoms' spins compare the functionals more fairly. The field gradients weren't tested in that way. Quadrupole couplings of B, Zn, Ga, Ge and In may be somewhat off. Searching 61 defects again, with three times the random moves, found a lower state at 7 of their 183 stable charges (4%).", "definitions": "Couplings are for H = S·A·I, with the state's whole spin S, and include the sign of the isotope's magnetic moment. The isotropic part a is the contact term. The axial part b is half of the dipolar principal value of largest size, so an axial tensor has a + 2b along its axis and a − b across it. At g = 2, 28.0 MHz splits a line by 1 mT. Vzz is the electric field gradient's principal value of largest size, and η is |Vxx − Vyy|/|Vzz|. In the methods other than HSE06, b and Vzz are from the principal values whose axes lie nearest to HSE06's. An atom's spin is the net spin, in electrons, of all the space that is nearer to it than to any other atom, so a vacancy's is shared among its neighbours. The parts by angular momentum are those within its PAW sphere, which misses much of a diffuse orbital and can take in some of a neighbour's. Places are in Å from the defect's middle. They and the axes are in the Cartesian frame of the primitive cell below. A small v is a vacancy.", "structure_in_HSE06": {"in_words": "One As lies on a 4-fold site of N, with 4 Ga at 2.28 to 2.34 Å. One As lies on a 4-fold site of N, with 4 Ga at 2.28 to 2.34 Å. Those two atoms are 3.00 Å apart.", "atoms_as_element_x_y_z_spin": ["As -1.50 0.00 0.00 0.27", "As 1.50 0.00 0.00 0.27", "Ga -1.58 -2.13 0.83 0.00", "Ga 1.56 -2.13 0.83 0.00", "Ga 1.58 0.04 -2.29 0.00", "Ga 0.00 1.40 1.03 0.06", "Ga -1.59 0.04 -2.30 0.00", "Ga -3.41 1.09 0.80 0.07", "Ga 3.40 1.10 0.81 0.07"]}, "spin_on_all_atoms_by_element": {"HSE06": {"As": 0.54, "Ga": 0.22, "N": 0.24}, "DD-PBE0": {"As": 0.53, "Ga": 0.22, "N": 0.26}, "r²SCAN": {"As": 0.51, "Ga": 0.2, "N": 0.28}, "PBEsol": {"As": 0.48, "Ga": 0.22, "N": 0.3}, "PBEsol on the mesh": {"As": 0.48, "Ga": 0.23, "N": 0.3}}, "isotopes": {"⁷⁵As": {"I": "3/2", "γ/2π_MHz/T": 7.315, "Q_barn": 0.314, "natural_abundance_percent": 100.0, "tests_on_radicals": {"with s-like spin": {"all_electron_a_in_HSE06_MHz": 1127, "VASP's_error_percent": {"HSE06": 2, "r²SCAN": -3, "PBEsol": 3}}, "with pure p spin": {"all_electron_a_in_HSE06_MHz": -25.0, "VASP's_error_percent": {"HSE06": 43, "r²SCAN": 218, "PBEsol": -30}}, "VASP's_error_in_b_in_HSE06_percent": 1}}, "⁶⁹Ga": {"I": "3/2", "γ/2π_MHz/T": 10.248, "Q_barn": 0.171, "natural_abundance_percent": 60.108, "tests_on_radicals": {"with s-like spin": {"all_electron_a_in_HSE06_MHz": 1783, "VASP's_error_percent": {"HSE06": -1, "r²SCAN": -3, "PBEsol": 0}}, "with pure p spin": {"all_electron_a_in_HSE06_MHz": -310, "VASP's_error_percent": {"HSE06": 22, "r²SCAN": 31, "PBEsol": 5}}, "VASP's_error_in_b_in_HSE06_percent": -2}}, "¹⁴N": {"I": "1", "γ/2π_MHz/T": 3.078, "Q_barn": 0.02044, "natural_abundance_percent": 99.632, "tests_on_radicals": {"with s-like spin": {"all_electron_a_in_HSE06_MHz": 127, "VASP's_error_percent": {"HSE06": 2, "r²SCAN": 13, "PBEsol": 5}}, "with pure p spin": {"all_electron_a_in_HSE06_MHz": 26.2, "VASP's_error_percent": {"HSE06": 6, "r²SCAN": 67, "PBEsol": 22}}, "VASP's_error_in_b_in_HSE06_percent": 3}}}, "about_the_shells": "No symmetry was imposed on the runs. The approximate point group has those of the crystal's operations that keep the nearby atoms within 0.07 Å (0.2 Å in a flexible network, if its bonds match), and the main spins and their couplings within 15%, in HSE06 or on a mesh if one was run. Spins and tensors are averaged over it, since the supercell and its k-point often have less symmetry than the defect. Where they split like nuclei by more than that, the group found is too low. A shell is the nuclei of one element that lie about as far from the defect's middle and whose principal values match within about 5% of the largest, by symmetry or by chance. Its values are their mean, and its place, neighbours and axis are those of one of them. Only the defect's own atoms, those with the most spin and the most strongly coupled are given, and none that lies nearly as close to the defect's image in the next cell. The values are for one frozen structure, whose spin can be gathered on fewer atoms than ESR finds. A real centre that hops or tunnels between like distortions shows their average, and one on another of the host's sites may differ.", "approximate_point_group": "Cs", "shells": [{"nucleus": "⁷⁵As", "count": 2, "role": "the defect's own and the one with the most spin in HSE06", "place_Å": "-1.50 0.00 0.00", "neighbours": "4 Ga at 2.28 to 2.34 Å", "spin_on_each_atom": {"HSE06": 0.27, "DD-PBE0": 0.264, "r²SCAN": 0.257, "PBEsol": 0.239, "PBEsol on the mesh": 0.239}, "spin_in_its_sphere_in_HSE06": {"s": 0.009, "p": 0.166, "d": 0.004}, "isotropic_a_MHz": {"HSE06": 140, "DD-PBE0": 126, "r²SCAN": 150, "PBEsol": 121, "PBEsol on the mesh": 122}, "axial_b_MHz": {"HSE06": 115, "DD-PBE0": 112, "r²SCAN": 111, "PBEsol": 101, "PBEsol on the mesh": 101}, "principal_values_in_HSE06_MHz": [370, 26.1, 22.8], "axis_of_b_in_HSE06": "1.00 0.07 0.07", "quadrupole_coupling_eQVzz/h_MHz": {"HSE06": 145, "DD-PBE0": 141, "r²SCAN": 134, "PBEsol": 124, "PBEsol on the mesh": 125}, "η_in_HSE06": 0.27}, {"nucleus": "⁶⁹Ga", "count": 2, "place_Å": "-3.41 1.09 0.80", "from_the_nearest_atom_with_the_most_spin_Å": 2.34, "neighbours": "3 N at 1.92 Å and 1 As at 2.34 Å", "spin_on_each_atom": {"HSE06": 0.069, "DD-PBE0": 0.068, "r²SCAN": 0.066, "PBEsol": 0.065, "PBEsol on the mesh": 0.065}, "spin_in_its_sphere_in_HSE06": {"s": 0.007, "p": 0.036, "d": 0.01}, "isotropic_a_MHz": {"HSE06": 108, "DD-PBE0": 106, "r²SCAN": 101, "PBEsol": 115, "PBEsol on the mesh": 114}, "axial_b_MHz": {"HSE06": 26.3, "DD-PBE0": 26.1, "r²SCAN": 25.9, "PBEsol": 24.5, "PBEsol on the mesh": 24.6}, "principal_values_in_HSE06_MHz": [161, 82.1, 81.0], "axis_of_b_in_HSE06": "0.78 -0.51 -0.37", "quadrupole_coupling_eQVzz/h_MHz": {"HSE06": 28.1, "DD-PBE0": 27.6, "r²SCAN": 26.1, "PBEsol": 25.6, "PBEsol on the mesh": 25.8}, "η_in_HSE06": 0.07}, {"nucleus": "⁶⁹Ga", "count": 1, "place_Å": "0.00 1.40 1.03", "from_the_nearest_atom_with_the_most_spin_Å": 2.29, "neighbours": "2 N at 1.87 Å and 2 As at 2.29 Å", "spin_on_each_atom": {"HSE06": 0.061, "DD-PBE0": 0.06, "r²SCAN": 0.057, "PBEsol": 0.056, "PBEsol on the mesh": 0.056}, "spin_in_its_sphere_in_HSE06": {"s": -0.001, "p": 0.04, "d": 0.013}, "isotropic_a_MHz": {"HSE06": -48.0, "DD-PBE0": -44.1, "PBEsol": -21.1, "PBEsol on the mesh": -20.8}, "axial_b_MHz": {"HSE06": 28.7, "DD-PBE0": 28.1, "r²SCAN": 26.9, "PBEsol": 24.8, "PBEsol on the mesh": 25.0}, "principal_values_in_HSE06_MHz": [-78.6, -74.8, 9.33], "axis_of_b_in_HSE06": "1.00 0.00 0.00", "quadrupole_coupling_eQVzz/h_MHz": {"HSE06": -41.2, "DD-PBE0": -40.4, "r²SCAN": -38.4, "PBEsol": -37.7, "PBEsol on the mesh": -37.9}, "η_in_HSE06": 0.88}, {"nucleus": "⁶⁹Ga", "count": 2, "place_Å": "-1.58 -2.13 0.83", "from_the_nearest_atom_with_the_most_spin_Å": 2.28, "neighbours": "3 N at 1.92 to 1.93 Å and 1 As at 2.28 Å", "spin_on_each_atom": {"HSE06": 0.001, "DD-PBE0": 0.002, "r²SCAN": 0.001, "PBEsol": 0.003, "PBEsol on the mesh": 0.003}, "spin_in_its_sphere_in_HSE06": {"s": -0.001, "p": -0.003, "d": 0.002}, "isotropic_a_MHz": {"HSE06": -26.2, "DD-PBE0": -24.6, "r²SCAN": -25.6, "PBEsol": -18.9, "PBEsol on the mesh": -18.5}, "axial_b_MHz": {"HSE06": -1.2, "DD-PBE0": -1.13, "r²SCAN": -1.45, "PBEsol": -1.01, "PBEsol on the mesh": -0.94}, "principal_values_in_HSE06_MHz": [-28.6, -25.8, -24.3], "axis_of_b_in_HSE06": "-0.17 0.77 -0.61", "quadrupole_coupling_eQVzz/h_MHz": {"HSE06": 13.6, "DD-PBE0": 13.2, "r²SCAN": 12.1, "PBEsol": 12.3, "PBEsol on the mesh": 12.4}, "η_in_HSE06": 0.15}, {"nucleus": "⁶⁹Ga", "count": 2, "place_Å": "-1.59 0.04 -2.30", "from_the_nearest_atom_with_the_most_spin_Å": 2.29, "neighbours": "3 N at 1.92 to 1.93 Å and 1 As at 2.29 Å", "spin_on_each_atom": {"HSE06": 0.001, "DD-PBE0": 0.001, "r²SCAN": 0.0, "PBEsol": 0.002, "PBEsol on the mesh": 0.002}, "spin_in_its_sphere_in_HSE06": {"s": -0.001, "p": -0.003, "d": 0.002}, "isotropic_a_MHz": {"HSE06": -24.8, "DD-PBE0": -23.4, "r²SCAN": -23.9, "PBEsol": -18.2, "PBEsol on the mesh": -18.1}, "axial_b_MHz": {"HSE06": -1.09, "DD-PBE0": -1.02, "r²SCAN": -1.35, "PBEsol": -0.87, "PBEsol on the mesh": -0.83}, "principal_values_in_HSE06_MHz": [-27.0, -24.4, -23.2], "axis_of_b_in_HSE06": "-0.07 0.24 0.97", "quadrupole_coupling_eQVzz/h_MHz": {"HSE06": 19.0, "DD-PBE0": 18.6, "r²SCAN": 17.6, "PBEsol": 17.4, "PBEsol on the mesh": 17.6}, "η_in_HSE06": 0.07}, {"nucleus": "⁶⁹Ga", "count": 2, "place_Å": "6.41 0.96 0.70", "from_the_nearest_atom_with_the_most_spin_Å": 5.05, "neighbours": "4 N at 1.93 to 1.95 Å", "spin_on_each_atom": {"HSE06": 0.005, "DD-PBE0": 0.005, "r²SCAN": 0.005, "PBEsol": 0.006, "PBEsol on the mesh": 0.006}, "spin_in_its_sphere_in_HSE06": {"s": 0.001, "p": 0.004, "d": 0.002}, "isotropic_a_MHz": {"HSE06": 13.0, "DD-PBE0": 14.3, "r²SCAN": 15.4, "PBEsol": 19.6, "PBEsol on the mesh": 25.1}, "axial_b_MHz": {"HSE06": 2.8, "DD-PBE0": 2.92, "r²SCAN": 3.17, "PBEsol": 3.28, "PBEsol on the mesh": 3.16}, "principal_values_in_HSE06_MHz": [18.6, 10.5, 9.98], "axis_of_b_in_HSE06": "0.68 0.62 0.39", "quadrupole_coupling_eQVzz/h_MHz": {"HSE06": -5.92, "DD-PBE0": -5.88, "r²SCAN": -5.78, "PBEsol": -5.66, "PBEsol on the mesh": -5.68}, "η_in_HSE06": 0.5}, {"nucleus": "¹⁴N", "count": 2, "place_Å": "4.82 0.04 0.06", "from_the_nearest_atom_with_the_most_spin_Å": 3.32, "neighbours": "4 Ga at 1.92 to 1.96 Å", "spin_on_each_atom": {"HSE06": 0.058, "DD-PBE0": 0.059, "r²SCAN": 0.062, "PBEsol": 0.061, "PBEsol on the mesh": 0.059}, "spin_in_its_sphere_in_HSE06": {"s": 0.004, "p": 0.04}, "isotropic_a_MHz": {"HSE06": 10.5, "DD-PBE0": 10.2, "r²SCAN": 12.1, "PBEsol": 9.3, "PBEsol on the mesh": 10.2}, "core's_part_of_a_in_HSE06_MHz": -2.9, "axial_b_MHz": {"HSE06": 2.95, "DD-PBE0": 2.98, "r²SCAN": 3.17, "PBEsol": 2.96, "PBEsol on the mesh": 2.84}, "principal_values_in_HSE06_MHz": [16.4, 7.61, 7.58], "axis_of_b_in_HSE06": "1.00 -0.07 -0.05", "quadrupole_coupling_eQVzz/h_MHz": {"HSE06": 0.34, "DD-PBE0": 0.33, "r²SCAN": 0.33, "PBEsol": 0.31, "PBEsol on the mesh": 0.32}, "η_in_HSE06": 0.29}, {"nucleus": "⁶⁹Ga", "count": 2, "place_Å": "1.61 0.00 3.31", "from_the_nearest_atom_with_the_most_spin_Å": 3.31, "neighbours": "4 N at 1.95 to 1.96 Å", "spin_on_each_atom": {"HSE06": 0.001, "DD-PBE0": 0.001, "r²SCAN": 0.001, "PBEsol": 0.001, "PBEsol on the mesh": 0.001}, "spin_in_its_sphere_in_HSE06": {"p": 0.001, "d": 0.001}, "isotropic_a_MHz": {"HSE06": -7.11, "DD-PBE0": -6.85, "r²SCAN": -6.58, "PBEsol": -5.32, "PBEsol on the mesh": -4.55}, "axial_b_MHz": {"HSE06": 0.81, "DD-PBE0": 0.85, "r²SCAN": 0.88, "PBEsol": 1.0, "PBEsol on the mesh": 0.97}, "principal_values_in_HSE06_MHz": [-8.21, -7.63, -5.49], "axis_of_b_in_HSE06": "0.91 -0.36 -0.19", "quadrupole_coupling_eQVzz/h_MHz": {"HSE06": 5.27, "DD-PBE0": 5.24, "r²SCAN": 5.13, "PBEsol": 5.09, "PBEsol on the mesh": 5.14}, "η_in_HSE06": 0.3}], "agreement_between_methods": {"about": "Each is against HSE06. The overlap is 1 − Σ|s − s′|/Σ(|s| + |s′|) over all atoms, and is 1 where their spins are the same. The counts and the mean are over the shells above that have a principal value of 5 MHz or more in HSE06, and the mean is of the changes' sizes, in the principal value whose axis lies nearest to that of HSE06's largest.", "DD-PBE0": {"overlap_of_the_atoms'_spins": 0.99, "shells_with_the_same_sign_of_a": "8 of 8", "same_strongest_shell": true, "mean_change_in_the_largest_principal_value_percent": 5}, "r²SCAN": {"overlap_of_the_atoms'_spins": 0.96, "shells_with_the_same_sign_of_a": "8 of 8", "same_strongest_shell": true, "mean_change_in_the_largest_principal_value_percent": 9}, "PBEsol": {"overlap_of_the_atoms'_spins": 0.93, "shells_with_the_same_sign_of_a": "8 of 8", "same_strongest_shell": true, "mean_change_in_the_largest_principal_value_percent": 21}}, "host_crystal": {"space_group": "P6_3mc", "primitive_cell_Å": ["3.1839 0.0000 0.0000", "-1.5920 2.7574 0.0000", "0.0000 0.0000 5.1846"], "supercell_matrix": [[3, -1, 1], [-2, -3, 2], [1, -2, -2]], "nearest_image_Å": 12.6}, "run_times": ["a rough start in PBEsol or PBEsol+U, an HSE06 relaxation, and the couplings in HSE06 and then in the three other methods, and in PBEsol on a mesh, in VASP (156 atoms): 6,235 s on 32 vCPUs (AMD EPYC)."]}